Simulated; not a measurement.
{"molecule": "CoF2Cl", "what": "The cross section and rate for the ionisation of chlorodifluorocobalt by electrons, with its polarisability, in the gas", "formula": "ClCoF2", "about": "Each species is calculated as one molecule in vacuum, in its lowest form found. Molecules are chosen to fill series, and some have never been made.", "series": ["The ions of MF2Cl, in the gas", "The ions of CoClX2, in the gas", "The ions of CoF2X, in the gas", "The ions of CoFₙCl, in the gas", "The ions of CoF₃₋ₙClₙ, in the gas"], "method": {"structure": "The lowest form found of the neutral, a quintet, from starts that the learned potential OrbMol-v2 proposed. It was relaxed in ωB97X-D3(BJ), in PySCF.", "cross_section": "The binary-encounter-Bethe (BEB) model of Kim and Rudd (Phys. Rev. A 50, 3954), a formula with no fitted constant, on the binding and kinetic energies of Hartree–Fock orbitals from PySCF 2.15.1. Those are in def2-TZVP. The level with the largest share (62%) of the orbital that ωB97X-D3(BJ)'s ion lacks is moved to ωB97M-V's vertical ionisation energy, as is any that lies above that, and the others keep Hartree–Fock's energies, which are often too deep. The rates depend strongly on those levels, so they're rougher than the peak. It's the total over all the ions that a collision gives, but leaves out excitation followed by autoionisation. Orbitals of like energies are listed together. Atoms beyond Ne have that basis uncontracted, and SBKJC core potentials, after Huo and Kim (Chem. Phys. Lett. 319, 576). Ionisation from those cores is left out.", "on_G₀W₀'s_levels": "The same sum, on ωB97X-D3(BJ)'s orbitals in that basis, with their binding energies from PySCF's G₀W₀ (density-fitted, by analytic continuation), and with no level moved. Each estimates a band of the photoelectron spectrum, without spin–orbit coupling, though beyond about 20 eV a real band often breaks up into satellites. Levels that DFT puts deeper than 40 eV only keep DFT's energies, and are marked so. A level's make-up is Löwdin's, in the free atoms' orbitals. Each spin has levels of its own, which only roughly stand for the ion's multiplets.", "dipole_and_polarisability": "ωB97M-V without its VV10 term, in PySCF, with all electrons in x2c-TZVPPall and diffuse functions. The polarisability is the electronic part alone, from the dipole in small static fields."}, "checks_against_measurements": ["On 1 measured peak cross section of a transition metal's compound, BEB on Hartree–Fock's levels is off by 0.30 Å² (2.0%), but that is too few to judge. BEB on G₀W₀'s levels is off by 9.7%.", "The rates, and the cross sections away from the peak, aren't checked.", "On 23 measured first photoelectron bands of transition metals' compounds (mostly closed shells), G₀W₀ is off by a mean of 0.25 eV (2.6%) and at most 0.7 eV, which passes the limit of 5% that was set beforehand. Their deeper levels aren't checked.", "On 16 measured polarisabilities (of hydrides, halides, three metallocenes and OsO4), ωB97M-V is off by a mean of 0.31 Å³ (3.6%), which passes the limit of 6% that was set beforehand, as do its trends. It had no case like this one, so this counts as unchecked."], "vertical_ionisation_energy_eV": {"ωB97M-V": 12.26, "PBE0-D3(BJ)": 12.07, "r²SCAN-D4": 11.64, "B2GP-PLYP-D3(BJ)": 12.33, "CCSD(T)": 12.28}, "Hartree–Fock_orbitals_[binding_eV,kinetic_eV,electrons]": [[13.5, 26.4, 3], [13.6, 25.9, 1], [14.7, 43.0, 1], [15.1, 34.2, 1], [17.2, 79.7, 3], [17.5, 82.2, 1], [17.5, 95.5, 2], [18.1, 85.5, 3], [18.4, 90.0, 2], [19.1, 85.9, 1], [22.1, 197.9, 1, "moved to the ionisation energy"], [26.1, 222.4, 1], [27.9, 236.8, 2], [28.2, 202.7, 1], [28.5, 230.6, 1], [30.0, 17.4, 1], [30.9, 50.6, 1], [42.2, 104.8, 2], [43.1, 106.7, 2], [82.5, 114.6, 2], [84.1, 114.9, 1], [96.0, 118.5, 2], [97.5, 119.2, 1], [127.7, 60.6, 1], [139.0, 62.0, 1], [715.3, 1013.4, 4]], "BEB_cross_section_Å²": {"15 eV": 0.249, "20 eV": 1.43, "30 eV": 3.7, "50 eV": 6.01, "70 eV": 6.87, "100 eV": 7.16, "200 eV": 6.39, "500 eV": 4.2, "1000 eV": 2.69}, "its_peak": {"eV": 102, "Å²": 7.16}, "BEB_rate_coefficient_for_Maxwellian_electrons_m³_per_s": {"kT = 2 eV": {"value": 3.8e-17, "with_the_methods'_highest_and_lowest_ionisation_energies": [3.8e-17, 4e-17]}, "kT = 3 eV": {"value": 5.2e-16, "with_the_methods'_highest_and_lowest_ionisation_energies": [5.2e-16, 5.3e-16]}, "kT = 5 eV": {"value": 5.1e-15, "with_the_methods'_highest_and_lowest_ionisation_energies": [5e-15, 5.1e-15]}, "kT = 10 eV": {"value": 3.5e-14, "with_the_methods'_highest_and_lowest_ionisation_energies": [3.5e-14, 3.6e-14]}}, "on_G₀W₀'s_levels": {"G₀W₀_levels_[binding_eV,kinetic_eV,electrons,make-up]": [[12.6, 51.3, 1, "87% Cl 3p"], [12.7, 35.6, 2, "85% Cl 3p"], [12.9, 35.8, 1, "95% Cl 3p"], [13.0, 91.5, 1, "56% Cl 3p, 28% F 2p"], [13.3, 104.9, 1, "42% Cl 3p, 38% Co 3d"], [14.4, 96.5, 1, "53% F 2p, 24% Cl 3p"], [14.4, 114.6, 1, "77% F 2p"], [14.8, 81.2, 2, "92% F 2p"], [14.8, 117.0, 1, "88% F 2p"], [15.2, 87.0, 2, "70% F 2p"], [15.4, 107.3, 1, "52% F 2p, 35% Co 3d"], [15.6, 88.4, 2, "92% F 2p"], [15.7, 124.9, 1, "65% F 2p, 28% Co 3d"], [16.1, 104.6, 1, "74% F 2p, 22% Co 3d"], [16.6, 118.5, 1, "61% F 2p, 31% Co 3d"], [17.6, 170.4, 1, "66% Co 3d, 23% F 2p"], [17.8, 215.2, 1, "93% Co 3d"], [18.3, 207.0, 1, "88% Co 3d"], [18.8, 187.2, 2, "75% Co 3d, 21% F 2p"], [25.8, 17.5, 2, "92% Cl 3s"], [35.9, 107.0, 2, "94% F 2s"], [36.8, 108.4, 2, "94% F 2s"], [72.1, 114.1, 3, "99% Co 3p", "DFT's"], [77.3, 116.5, 3, "100% Co 3p", "DFT's"], [110.4, 60.1, 1, "99% Co 3s", "DFT's"], [115.3, 60.9, 1, "99% Co 3s", "DFT's"], [674.1, 1012.9, 4, "100% F 1s", "DFT's"]], "BEB_cross_section_Å²": {"15 eV": 0.383, "20 eV": 1.92, "30 eV": 4.45, "50 eV": 7.03, "70 eV": 8.0, "100 eV": 8.38, "200 eV": 7.55, "500 eV": 5.01, "1000 eV": 3.21}, "its_peak": {"eV": 104, "Å²": 8.38}, "BEB_rate_coefficient_for_Maxwellian_electrons_m³_per_s": {"kT = 2 eV": 5.7e-17, "kT = 3 eV": 7.2e-16, "kT = 5 eV": 6.5e-15, "kT = 10 eV": 4.3e-14}, "agreement": "Its first level, at 12.62 eV, is 3% above ωB97M-V's vertical ionisation energy. Its peak is 17% above that on Hartree–Fock's levels, and its rate at kT = 3 eV is 39% above theirs."}, "in_ωB97M-V": {"dipole_moment_D": 0.6, "mean_polarisability_Å³": 6.84}, "atoms_in_ωB97X-D3(BJ)_Å": "Co 0.000 0.000 0.000; F 0.511 -1.616 0.300; F -1.648 0.478 0.139; Cl 1.418 1.426 -0.547", "run_times": ["ωB97X-D3(BJ) relaxations of a neutral species, with its vibrations, and its single points in four functionals and with spin–orbit coupling, and its ions at that structure, its Hartree–Fock orbitals and its dipole in small fields, in PySCF (4 atoms): 2,109 s on 4 vCPUs (AMD EPYC).", "ωB97X-D3(BJ) single points of a neutral and its cation, with the neutral's Hartree–Fock orbitals and G0W0 levels, in PySCF (4 atoms): 82 s on 4 vCPUs (AMD EPYC)."]}